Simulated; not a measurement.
{"formula": "RaNiOsO6", "space_group": "P312", "property": "electric field gradients and quadrupole couplings", "method": {"name": "r²SCAN+U (U = 2.4 eV on Ni)", "program": "our DFT code", "known_error": "These runs use our DFT code's usual PAW data, as the ground state did."}, "notes": ["The gradients are for atoms at rest. Vzz is the tensor's principal value of largest size. A coupling is the size of eQVzz/h, for the isotope's tabulated quadrupole moment Q (Stone, IAEA, INDC(NDS)-0833, 2021).", "Spin–orbit coupling is left out, which can move the gradients at and beside Os. In our tests it moved some heavy elements' by next to nothing, and Bi's in Bi₂Se₃ by over half.", "We haven't compared a gradient at Ra and Os with measurement, so the known error doesn't cover it.", "The gradients are those of the magnetic state, whose order, uneven filling of the orbitals or slight distortion can give a site a gradient or an asymmetry that the structure's symmetry forbids. Where it makes a site's atoms differ, the largest is given. An NQR line leaves out the hyperfine field of that order, which would split it.", "The remaining notes are on the crystal's structure and ground state.", "Nearly all the compounds of Ra from which the hull is built are copies of like elements' compounds, so a missing competing phase is likelier than usual.", "In our tests on oxides of divalent Mn or Ni, the gap in r²SCAN with a U was mostly too narrow, by up to 1.8 eV.", "r²SCAN+U can choose the wrong magnetic order, or give one to a crystal that really has none."], "values": {"sites": {"Ra": {"Vzz_1e21_V_per_m2": -12.8, "asymmetry": 0.0}, "Ni": {"Vzz_1e21_V_per_m2": 0.93, "asymmetry": 0.01, "isotope": "61Ni", "quadrupole_coupling_size_MHz": 3.64, "highest_NQR_line_MHz": 1.82}, "Os": {"Vzz_1e21_V_per_m2": -3.61, "asymmetry": 0.02, "Vzz_axis": "along c", "isotope": "189Os", "quadrupole_coupling_size_MHz": 75.1, "highest_NQR_line_MHz": 37.5}, "O": {"Vzz_1e21_V_per_m2": 5.01, "asymmetry": 0.72, "isotope": "17O", "quadrupole_coupling_size_MHz": 3.1, "highest_NQR_line_MHz": 0.859}}}, "structure": {"cell": {"a": 5.269, "c": 5.724}, "sites": [["Ra", "1a", 0, 0, 0], ["Ni", "1d", "1/3", "2/3", 0.5], ["Os", "1f", "2/3", "1/3", 0.5], ["O", "6l", 0.4086, 0.0244, 0.6871]], "relaxed_in": "r²SCAN+U (U = 2.4 eV on Ni)", "starting_structure": "a guess, made by putting other elements into another crystal's structure, with its cell estimated from like compounds, by learned potentials and a fit to DFT's volumes"}, "ground_state": {"method": "r²SCAN+U", "program": "our DFT code", "energy_above_hull_meV_per_atom": 23, "magnetic_order": "antiferromagnetic"}, "notes_on_the_results": {"notes": ["By Löwdin's projections in our DFT code, Os's d orbitals hold 5.38 electrons, and dxy + dx²−y² − (dxz + dyz)/2 − dz² is +0.05, with z along the axis of Vzz. These counts move charge from anions to cations, so they compare only between sites with like neighbours, and to about 0.03 electron. A positive imbalance makes Vzz more positive, but uneven p orbitals, which aren't counted, often outweigh it.", "The gradient at Ni is less sure than the known error says. In our repeats of gradients over 0.3 × 10²¹ V/m² that passed our other checks, our DFT code's and VASP's sizes differed by over a quarter at 17 of 48 sites of Ni, against 4% of the sites of most other elements."]}, "run_times": {"this_property": ["Our DFT code, r²SCAN+U single point with electric field gradients (18 atoms, 168 k-points, spin-polarised): 7.0 min on 4 vCPUs (Intel Xeon).", "Our DFT code, r²SCAN+U single point (18 atoms, 168 k-points, spin-polarised): 2.2 min on 16 vCPUs (Intel Xeon).", "Together these used 62 vCPU-minutes."]}}